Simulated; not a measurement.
{"material": "amorphous Al₆₇La₂₂Hf₁₁ oxide", "family": "amorphous high-κ oxides", "design": {"base": "Al", "second": "La", "second_percent": 22, "third": "Hf", "third_percent": 11, "fourth": null, "fourth_percent": 0, "nitrogen": 0}, "nominal_atomic_percent": {"Al": 26.22, "Hf": 4.31, "La": 8.61, "O": 60.86}, "method": "One cell of this glass, which learned potentials quenched from the melt and DFT then relaxed. One cell's values scatter about the glass's. Springs kept the hot anions from pairing. So fast a quench leaves more disorder than a real glass has, and the composition may really crystallise or unmix. VASP then calculated the cells in r²SCAN+rVV10 at one k-point, without spin. A cell counts as relaxed if no force is over 0.15 eV/Å. A learned potential proposes how the ions follow a strain or a field, and directions in which it slides are pinned. That can leave one cell's modulus a fifth too high. The moduli are Voigt's averages, an upper bound. Neighbours are counted within 1.32 times the cation's usual distance to its three nearest anions, and their means are over the cations. The mean bond length averages each kind of bond's median. The formation energy is from the elements' crystals and molecules, whose runs had their own cutoff and k-meshes, with no correction. The electrons' responses are plain r²SCAN's. The spectrum is of independent electrons on a finer mesh, with the empty bands raised by HSE06's shift. Tauc's line is fitted where α is 30,000 to 200,000 per cm, and no gap is given where it ends well below the cells' lowest transitions. The index is at 633 nm, from ε∞ in a finite field, with that spectrum's dispersion.", "check_against_measurements": {"summary": "Against measurements on dense films and bulk glasses of oxides and oxynitrides, this method's mean error, and its root-mean-square error in a change, were: density 1% low and 5% (45 cases); Young's modulus 18% low and 21% (29 cases); index 1% high and 3% (34 cases); dielectric constant κ 3% low and 37% (76 cases); Tauc gap 13% low and 23% (31 cases, and 1 with no value). Over amorphous materials of all sorts, they were 1% high and 2% for 50 bond lengths, and 1% high and 13% for 53 coordination numbers. No formation energy or thermal conductivity was compared.", "properties": {"density": {"bar": "met", "least_change_taken_as_resolved": "12%"}, "Young's modulus": {"bar": "missed, with an error in a change of 21% (23% among films), against a bar of 11% and 64% for predicting no change", "least_change_taken_as_resolved": "26%"}, "refractive index": {"bar": "missed, with an error in a change of 4.1% among films, against a bar of 3.5% and 19% for predicting no change", "least_change_taken_as_resolved": "7%"}, "dielectric constant κ": {"bar": "missed, with an error in a change of 37% (45% among films), against a bar of 15% and 90% for predicting no change", "least_change_taken_as_resolved": "57%"}, "Tauc gap": {"bar": "missed, with an error in a change of 23%, against a bar of 9% and 39% for predicting no change", "least_change_taken_as_resolved": "26%"}, "mean bond length": {"bar": "missed, with an error in a change of 2.7% among films, against a bar of 2% and 22% for predicting no change", "least_change_taken_as_resolved": "4%"}, "mean coordination number": {"bar": "missed, with an error in a change of 13% (15% among films), against a bar of 10% and 69% for predicting no change", "least_change_taken_as_resolved": "17%"}}}, "atoms_in_the_cell": {"Al": 25, "Hf": 4, "La": 9, "O": 59}, "density_g_per_cm3": 5.058, "youngs_modulus_gpa": 148.058, "mean_coordination": 5.474, "mean_bond_length_angstrom": 2.087, "formation_energy_ev_per_atom": -3.444, "bulk_modulus_gpa": 117.592, "shear_modulus_gpa": 57.38, "failures": [], "structure_from_the_learned_potential": {"cubic_cell_side_angstrom": 10.551, "positions_angstrom": {"Al": [[8.036, 7.206, 7.94], [7.426, 7.79, 0.218], [0.443, 4.255, 1.749], [2.485, 4.217, 9.978], [7.938, 5.822, 2.013], [8.12, 1.564, 3.208], [4.89, 8.109, 3.795], [3.588, 8.564, 6.814], [3.645, 1.956, 2.086], [4.716, 2.192, 10.319], [8.65, 2.806, 0.336], [6.814, 9.188, 2.401], [0.41, 1.601, 3.449], [8.155, 10.284, 9.447], [1.855, 7.517, 4.243], [2.99, 10.427, 4.368], [2.732, 1.063, 7.01], [1.009, 3.33, 7.352], [0.315, 9.785, 7.669], [9.123, 10.371, 1.287], [8.67, 4.328, 8.049], [5.332, 1.733, 5.194], [6.154, 9.146, 6.063], [5.478, 0.606, 7.848], [3.376, 6.044, 8.295]], "Hf": [[6.229, 5.101, 9.873], [1.39, 9.531, 2.039], [0.637, 6.558, 7.014], [6.008, 3.566, 2.879]], "La": [[2.908, 4.125, 4.859], [0.977, 1.346, 10.135], [0.16, 6.972, 10.35], [9.534, 4.519, 4.599], [8.657, 1.355, 6.728], [3.726, 6.104, 1.733], [4.272, 9.075, 10.241], [6.035, 5.609, 5.788], [9.065, 8.603, 4.59]], "O": [[3.358, 7.774, 8.372], [2.011, 3.033, 8.738], [8.025, 3.95, 6.432], [6.378, 0.423, 6.024], [2.29, 8.126, 0.862], [5.79, 7.229, 10.373], [4.4, 1.687, 6.838], [2.732, 0.448, 1.49], [2.137, 5.951, 3.584], [6.857, 5.886, 8.096], [10.308, 9.161, 0.753], [5.476, 3.376, 9.372], [7.525, 8.049, 6.476], [6.299, 4.972, 1.374], [0.954, 3.252, 3.149], [3.047, 10.121, 6.067], [6.48, 8.989, 4.194], [7.425, 9.588, 0.602], [0.385, 8.147, 8.255], [4.004, 1.25, 3.946], [3.931, 5.339, 9.838], [5.14, 9.422, 7.613], [1.646, 5.637, 8.654], [0.884, 4.666, 6.218], [3.108, 8.763, 3.673], [2.057, 7.619, 5.996], [8.754, 1.057, 0.079], [3.928, 3.708, 2.692], [9.406, 5.999, 8.085], [0.527, 8.281, 3.38], [8.298, 6.24, 0.205], [6.644, 1.905, 3.961], [10.528, 0.75, 1.951], [4.927, 6.35, 3.65], [4.795, 8.004, 5.637], [8.193, 10.391, 2.812], [5.325, 1.97, 1.438], [1.635, 5.105, 0.764], [1.757, 0.172, 8.195], [3.921, 5.344, 6.802], [1.707, 2.209, 6.168], [5.242, 3.568, 4.938], [10.049, 9.997, 6.116], [9.445, 1.887, 4.322], [9.923, 6.689, 5.449], [7.122, 0.704, 8.457], [7.996, 3.85, 9.629], [7.981, 2.819, 1.981], [3.076, 2.751, 0.398], [9.704, 5.334, 2.294], [9.704, 0.12, 8.612], [9.947, 3.031, 7.941], [10.362, 3.211, 0.485], [7.412, 5.024, 3.651], [4.547, 0.718, 9.413], [8.153, 8.426, 9.185], [7.722, 7.63, 2.186], [1.413, 0.276, 3.876], [5.131, 8.768, 2.072]]}}, "structure_relaxed_by_dft": {"cubic_cell_side_angstrom": 10.556, "positions_angstrom": {"Al": [[8.048, 7.212, 7.948], [7.432, 7.796, 0.218], [0.453, 4.262, 1.756], [2.488, 4.213, 9.981], [7.949, 5.827, 2.015], [8.12, 1.567, 3.216], [4.887, 8.098, 3.802], [3.586, 8.562, 6.819], [3.648, 1.946, 2.079], [4.722, 2.186, 10.316], [8.647, 2.813, 0.345], [6.811, 9.188, 2.404], [0.413, 1.602, 3.469], [8.162, 10.293, 9.455], [1.853, 7.53, 4.25], [2.999, 10.428, 4.376], [2.739, 1.067, 7.014], [1.009, 3.327, 7.342], [0.301, 9.795, 7.664], [9.124, 10.379, 1.296], [8.676, 4.345, 8.063], [5.336, 1.727, 5.192], [6.158, 9.139, 6.067], [5.482, 0.595, 7.851], [3.382, 6.046, 8.303]], "Hf": [[6.235, 5.103, 9.88], [1.385, 9.543, 2.038], [0.639, 6.561, 7.019], [6.006, 3.575, 2.878]], "La": [[2.918, 4.15, 4.846], [0.944, 1.365, 10.118], [0.167, 6.982, 10.354], [9.543, 4.521, 4.596], [8.642, 1.381, 6.746], [3.729, 6.125, 1.727], [4.27, 9.067, 10.248], [6.039, 5.593, 5.805], [9.065, 8.609, 4.586]], "O": [[3.362, 7.777, 8.384], [2.012, 3.038, 8.733], [8.044, 3.969, 6.434], [6.38, 0.411, 6.02], [2.29, 8.119, 0.868], [5.793, 7.227, 10.368], [4.412, 1.681, 6.838], [2.734, 0.441, 1.476], [2.115, 5.961, 3.582], [6.887, 5.877, 8.109], [10.314, 9.176, 0.747], [5.492, 3.367, 9.376], [7.53, 8.033, 6.474], [6.32, 4.978, 1.376], [0.946, 3.256, 3.158], [3.054, 10.124, 6.075], [6.474, 8.983, 4.195], [7.42, 9.593, 0.605], [0.381, 8.158, 8.252], [4.018, 1.237, 3.938], [3.946, 5.329, 9.838], [5.147, 9.417, 7.612], [1.653, 5.641, 8.662], [0.888, 4.673, 6.223], [3.111, 8.764, 3.678], [2.063, 7.631, 6.004], [8.752, 1.062, 0.087], [3.927, 3.707, 2.676], [9.425, 6.009, 8.098], [0.528, 8.309, 3.399], [8.305, 6.248, 0.205], [6.653, 1.915, 3.975], [10.522, 0.749, 1.971], [4.914, 6.329, 3.662], [4.794, 8.002, 5.639], [8.182, 10.399, 2.816], [5.332, 1.973, 1.435], [1.641, 5.104, 0.76], [1.743, 0.181, 8.186], [3.918, 5.352, 6.804], [1.718, 2.213, 6.158], [5.244, 3.566, 4.933], [10.026, 10.011, 6.117], [9.446, 1.891, 4.335], [9.93, 6.697, 5.456], [7.124, 0.7, 8.46], [8.005, 3.855, 9.64], [7.974, 2.825, 1.989], [3.079, 2.744, 0.39], [9.711, 5.339, 2.285], [9.71, 0.129, 8.621], [9.955, 3.04, 7.946], [10.36, 3.22, 0.497], [7.424, 5.044, 3.657], [4.542, 0.707, 9.411], [8.156, 8.438, 9.19], [7.734, 7.639, 2.184], [1.43, 0.28, 3.872], [5.131, 8.733, 2.071]]}}, "run_times": ["melt and quench on the learned potential PET-MAD-S 1.6 (with VASP's single points, to correct its pressure), 6 runs (97 to 102 atoms): 4,336 to 7,341 s each on 4 vCPUs (AMD EPYC, Intel Xeon).", "r²SCAN+rVV10 relaxation in VASP, 6 runs (97 to 102 atoms): 245 to 1,896 s each on 16 vCPUs (AMD EPYC, Intel Xeon).", "r²SCAN response to a field in VASP, 4 runs (100 to 102 atoms): 1,303 to 4,346 s each on 16 vCPUs (AMD EPYC, Intel Xeon).", "r²SCAN+rVV10 force constants in VASP, 4 runs (100 to 102 atoms): 535 to 1,073 s each on 16 vCPUs (AMD EPYC, Intel Xeon).", "r²SCAN+rVV10 elastic constants in VASP, 6 runs (97 to 102 atoms): 782 to 1,223 s each on 16 vCPUs (AMD EPYC, Intel Xeon).", "HSE06 levels in VASP, 4 runs (100 to 102 atoms): 141 to 274 s each on 16 vCPUs (AMD EPYC, Intel Xeon).", "r²SCAN optical spectrum in VASP, 4 runs (100 to 102 atoms): 877 to 1,233 s each on 16 vCPUs (AMD EPYC, Intel Xeon)."]}